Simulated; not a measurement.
{"formula": "Y3Fe2CoNi6", "space_group": "R-3m", "property": "magnetic moments under pressure", "method": {"name": "r²SCAN, from cells of slightly less and more volume with the shape and atoms relaxed, at 0 K", "program": "dft", "known_error": "In our tests of r²SCAN on three strongly magnetic metals, the net moment's fall with pressure was within 12% of the measured one in two of them, but three times too small in YFe₂, and in 29 crystals whose d ln m/d ln V was 1 or more, another meta-GGA found no magnetic order in half, and typically differed by a factor of two in the rest."}, "notes": ["The remaining notes are on the crystal's structure and ground state.", "r²SCAN puts the magnetic metals Cr, Fe and Co too low in energy beside many of their compounds, so one that has been made can seem unstable, most of all where that element is among its competing phases.", "r²SCAN can give a metal moments that are too large, or that the real one lacks, and can choose the wrong order."], "caution": "Some of these results are doubtful; see the notes after them.", "structure": {"cell": {"a": 5.004, "c": 24.177}, "sites": [["Y", "3a", 0, 0, 0], ["Y", "6c", 0, 0, 0.1392], ["Fe", "6c", 0, 0, 0.3325], ["Co", "3b", 0, 0, 0.5], ["Ni", "18h", 0.1653, 0.8347, 0.4137]], "relaxed_in": "r²SCAN", "starting_structure": "a calculated one from the Open Quantum Materials Database"}, "values": {"log_moment_slope_with_log_volume": null, "hydrostatic_bulk_modulus_GPa": null}, "ground_state": {"method": "r²SCAN", "program": "dft", "energy_above_hull_meV_per_atom": 72, "magnetic_order": "ferromagnetic"}, "notes_on_the_results": {"notes": ["Under pressure the cell's shape doesn't follow smoothly, so the numbers that follow may be far off, and don't count as results. With 2% less and more volume (steps of 0.02 in ln V), and the shape and atoms relaxed, in the same magnetic order, the pressure changes by +15.50 and −14.03 GPa, which is a bulk modulus of 738 GPa. Each 1% of volume changes a by −0.55% and c by 2.10%. The integral of the spin density's size, which is 1.02 μB per atom, changes by +2.13% when squeezed and by +0.34% when stretched. Those make no single slope, as where the spin state changes. The squeezed side alone gives a d ln m/d ln V of −1.06 and the stretched side 0.17, and neither counts as a result.", "Its elastic constants didn't settle whether the structure is mechanically stable, and these results are for it with its symmetry kept."]}, "run_times": {"this_property": ["r²SCAN relaxation in a fixed cell, 7 runs (12 atoms, 500 k-points, spin-polarised): from 39 s (3 steps) to 97 s (4 steps) on 16 vCPUs (Intel Xeon), summing to 7.3 min."]}}